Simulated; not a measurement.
{"formula": "MgCuAuAl", "space_group": "F-43m", "property": "relaxed structure and formation energy", "method": {"name": "r²SCAN", "program": "our DFT code", "known_error": "On alloys and other crystals with few anions or none in our tests, it missed measured formation enthalpies by 0.05 eV per atom and volumes by 1.5% on average. Its competing phases and elements may have used any of our builds. Put on one zero, their energies agreed within 0.13 meV per atom in nine of ten, but about one magnetic run in fifty ended in another state."}, "notes": ["A learned potential took the relaxation's first steps, and DFT finished it. No distortion of lower symmetry was looked for, except any that an order of spins or orbitals brings, so the crystal may be unstable against one.", "The values with spin–orbit coupling rest on a further run, with no atom moved. All the others leave it out. In our tests on six compounds, our DFT code and VASP differed by 0.01 eV per atom on average in the coupling's effect on the formation energy.", "The hull is built from a list of measured and predicted phases of these elements, in the same method. Most of those were relaxed by a learned potential and then loosely by DFT, which in a few left the potential's cell as it was.", "In our tests the cohesive energies of 22 transition metals missed by 0.4 eV per atom on average, and a compound carries its elements' errors in proportion.", "The states at the Fermi level are averaged over about 0.1 eV.", "The formation energy is relative to hcp Mg, fcc Cu, fcc Au and fcc Al.", "Our list of phases has no other structure of this formula, so none was compared."], "values": {"formation_energy_eV_per_atom": -0.347, "energy_above_hull_meV_per_atom": 89, "cohesive_energy_eV_per_atom": 3.5, "band_gap_eV": 0.0, "states_at_fermi_level_per_eV_per_atom": 0.23, "unenhanced_sommerfeld_coefficient_mJ_per_K2_per_mol_of_atoms": 0.55, "density_g_per_cm3": 8.49, "volume_Å3_per_atom": 15.25, "magnetic_order": "none", "formation_energy_with_spin_orbit_eV_per_atom": -0.364, "band_gap_with_spin_orbit_eV": 0.0, "states_at_fermi_level_with_spin_orbit_per_eV_per_atom": 0.23, "dimensions_of_bonding": 3, "is_polar": false, "nearest_neighbours_Å": {"Cu–Al": 2.71, "Mg–Au": 2.71, "Mg–Cu": 2.71}, "neighbours": {"Mg": "4 Cu at 2.71 Å, 4 Au at 2.71 Å and 6 Al at 3.12 Å", "Cu": "4 Al at 2.71 Å, 4 Mg at 2.71 Å and 6 Au at 3.12 Å", "Au": "4 Mg at 2.71 Å, 4 Al at 2.71 Å and 6 Cu at 3.12 Å", "Al": "4 Cu at 2.71 Å, 4 Au at 2.71 Å and 6 Mg at 3.12 Å"}, "lowest_mixture_of_other_formulas": [{"formula": "MgAuAl", "space_group": "Pnma", "share_of_atoms": 0.417, "formation_energy_eV_per_atom": -0.521, "structure_is_by_analogy": true}, {"formula": "Cu9Al4", "space_group": "P-43m", "share_of_atoms": 0.361, "formation_energy_eV_per_atom": -0.23, "structure_is_from": "the Materials Project"}, {"formula": "MgAu", "space_group": "Pm-3m", "share_of_atoms": 0.222, "formation_energy_eV_per_atom": -0.61, "structure_is_from": "the Materials Project"}], "energy_above_that_mixture_meV_per_atom": 89}, "structure": {"cell": {"a": 6.249}, "sites": [["Mg", "4a", 0, 0, 0], ["Cu", "4c", 0.25, 0.25, 0.25], ["Au", "4d", 0.75, 0.75, 0.75], ["Al", "4b", 0.5, 0.5, 0.5]], "relaxed_in": "r²SCAN", "before_relaxation": {"source": "a calculated one from the Open Quantum Materials Database", "space_group": "F-43m", "cell": {"a": 6.308}, "sites": [["Mg", "4a", 0, 0, 0], ["Cu", "4c", 0.25, 0.25, 0.25], ["Au", "4d", 0.75, 0.75, 0.75], ["Al", "4b", 0.5, 0.5, 0.5]]}}, "notes_on_the_results": {"notes": ["No lower state came from starting with parallel spins."]}, "run_times": {"relaxation_and_ground_state": ["The learned potential PET-MAD, first guess at the structure, which DFT may not use (4 atoms): 14 s on 4 vCPUs (Intel Xeon).", "Our DFT code, r²SCAN single point, 4 runs (4 atoms): from 5 s (8×8×8 k-mesh, light settings) to 7 s (8×8×8 k-mesh, spin-polarised, light settings) on 4 vCPUs (Intel Xeon), summing to 24 s.", "Our DFT code, r²SCAN relaxation, 2 runs (4 atoms, 5 steps): 9 s (9×9×9 k-mesh) and 18 s (15×15×15 k-mesh) on 4 vCPUs (Intel Xeon).", "Our DFT code, r²SCAN single point with band energies (4 atoms, 9×9×9 k-mesh, bands at 132 k-points): 10 s on 4 vCPUs (Intel Xeon).", "Our DFT code, r²SCAN single point with density of states (4 atoms, 13×13×13 k-mesh): 12 s on 4 vCPUs (Intel Xeon).", "Our DFT code, r²SCAN+SOC single point with density of states (4 atoms, 13×13×13 k-mesh): 12 s on 16 vCPUs (Intel Xeon).", "Together these used 9.0 vCPU-minutes."]}}